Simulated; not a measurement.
{"formula": "Zr2Rh5In", "space_group": "Pbam", "property": "Bader charges", "method": {"name": "r²SCAN, with Bader's analysis of the density", "program": "our DFT code", "known_error": "In our tests on over 100 crystals, our DFT code's and VASP's mean charges of an element differed by 0.01 e in the median, and by about 0.3 e at most, in perchlorates, where our DFT code's match a calculation with all the electrons."}, "notes": ["Sites are numbered by element in the order of the structure's list, and are given only where an element's atoms differ by 0.05 e or more.", "A Bader charge is not an oxidation state: in a salt it's usually smaller, and in an alloy it also counts how the atoms share the space.", "Our own script averages the atoms' charges, and gives any maximum of the density on a bond between two like atoms of a non-metal or metalloid to those atoms.", "Electrons between the atoms, as in an electride, count as an atom's unless the density has a maximum there."], "values": {"mean_charges_e": {"Zr": 1.72, "Rh": -0.77, "In": 0.38}, "charges_of_unlike_sites_e": {"Rh1": -0.78, "Rh2": -0.81, "Rh3": -0.71}, "mean_basin_volumes_Å3": {"Zr": 12.2, "Rh": 17.5, "In": 15.6}}, "structure": {"cell": {"a": 5.586, "b": 11.124, "c": 4.111}, "sites": [["Zr", "4g", 0.1918, 0.1393, 0], ["Rh", "2b", 0, 0, 0.5], ["Rh", "4g", 0.2125, 0.3812, 0], ["Rh", "4h", 0.0505, 0.7509, 0.5], ["In", "2d", 0, 0.5, 0.5]], "relaxed_in": "r²SCAN", "starting_structure": "a calculated one from the Alexandria database"}, "ground_state": {"method": "r²SCAN", "program": "our DFT code", "energy_above_hull_meV_per_atom": 0, "magnetic_order": "none"}, "run_times": {"this_property": ["Our DFT code, r²SCAN single point with Bader charges (16 atoms, 378 k-points): 26 s on 16 vCPUs (AMD EPYC)."]}}